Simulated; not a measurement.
{"formula": "NbMn2", "space_group": "Fd-3m", "property": "optical response and colour of a metal", "method": {"name": "r²SCAN", "program": "dft", "known_error": "In our tests on 21 metals, its reflectance near 633 nm missed the measured one by 4 percentage points in the median, but by 19 to 28 in copper, TiN and AuAl₂, and in an earlier test by 38 in VN."}, "notes": ["The spectrum is that of independent particles, without local fields or spin–orbit coupling. The free electrons' damping isn't calculated, but taken as 0.1 eV. The transitions between bands are smeared by 0.1 eV, and their lifetimes, which would smooth peaks and dips, are left out.", "A reflectance is a flat surface's at normal incidence, and the colour is that of its mirror reflection in daylight. They and ε are means over polarisations. The film is free-standing and has that mean ε, and the sunlight is AM1.5G. The sphere is far smaller than the wavelength, and a value for a range is a mean over photon energy.", "These are the figures of the magnetic order that is given, and can change much with that order. The plasma energy and colour can be far off if the moments are false. Its magnetic order, with its orbitals, has less symmetry than the structure, and so adds to any difference between polarisations. Domains, or warmth, would average that part out.", "The lowest plasmon is taken as the first energy at which ε₁ rises through zero with an ε₂ under 2, or under 5 if that zero is sharp. The strongest peak of energy loss can lie far higher. Over 8 eV ε₁ often grazes zero, so the plasmon can be many eV wide, and another zero could have counted. Its energy hasn't been tested against measurement.", "The remaining notes are on the crystal's structure and ground state.", "r²SCAN can give a metal moments that are too large, or that the real one lacks, and can choose the wrong order."], "caution": "The crystal's structure or ground state is in some doubt; see the notes after the results.", "values": {"unscreened_plasma_energy_of_free_electrons_eV": 1.78, "polarisation_of_plasmon_and_onset": "in the direction in which the crystal conducts best", "lowest_plasmon_eV": 9.22, "interband_onset_eV": null, "reflectance_percent": {"450 nm": 54, "550 nm": 57, "633 nm": 59, "650 nm": 60}, "permittivity_at_633_nm": {"ε1": -0.81, "ε2": 26}, "interband_ε2": {"0.5 eV": 85, "0.75 eV": 53, "1 eV": 44, "1.25 eV": 44, "1.5 eV": 36, "2 eV": 26, "3 eV": 20, "5 eV": 11}, "plasmonic_quality_−ε1/ε2_at_633_nm": 0.03, "colour_CIELAB": {"L*": 80, "a*": 0, "b*": 3, "C*": 3}, "sunlight_absorbed_by_an_opaque_piece_percent": 39, "daylight_through_a_10_nm_film_percent": 18, "width_of_hyperbolic_range_eV": null, "absorption_of_a_small_sphere_in_water_um2_per_um3": {"400 to 700 nm": 11, "700 to 1350 nm": 3.5}, "mean_interband_ε2_from_800_to_2500_nm": 50}, "structure": {"origin_choice": 2, "cell": {"a": 7.064}, "sites": [["Nb", "8a", 0.125, 0.125, 0.125], ["Mn", "16d", 0.5, 0.5, 0.5]], "relaxed_in": "r²SCAN", "starting_structure": "a calculated one from the Open Quantum Materials Database"}, "ground_state": {"method": "r²SCAN", "program": "dft", "energy_above_hull_meV_per_atom": 55, "magnetic_order": "antiferromagnetic"}, "notes_on_the_results": {"notes": ["The free electrons' plasma energy is 1.78 eV (1.9 along a, 1.7 at 18° from c and 1.7 at 18° from b). The plasmon is given for light polarised in the direction in which the crystal conducts best. That polarisation's ε₁ first rises through zero at 0.40 eV, but with an ε₂ of 91 that is too damped to count as a plasmon. The lowest zero that is sharp, or has little loss, is the plasmon at 9.22 eV.", "For light polarised in the direction in which the crystal conducts best, the ε₂ of the transitions between bands is already over 1 at 0.3 eV, the lowest energy that is looked at, so no onset is given. A clear window, in which it stays under 1 just above the plasmon, is looked for only where the plasmon lies under 5 eV.", "At 633 nm, by axis, ε is −8.1 + 28i along a, 2.8 + 26i along b and 2.8 + 26i along c. Depending on the polarisation, the reflectance runs from 56 to 64%, a contrast of 9 points by the unrounded values.", "The absorption of a small sphere of it in water has no strong, clear peak between 0.5 and 5 eV, but rises to 45 μm² per μm³ by 5 eV. The sphere's plasmon needs ε₁ near −3.5 and a small ε₂.", "From 1.69 eV to 2.95 eV, ε₁ is negative for one polarisation and positive for another, and that is the widest of several such stretches. But to count as hyperbolic it has to be larger in size than ε₂ in both, and no such range is 0.05 eV wide. Within that stretch it comes nearest at 2.00 eV, where ε is −6.9 + 26i along a and 3.3 + 26i along b.", "The order of its spins splits polarisations that the structure makes alike, so its contrast between polarisations and any hyperbolic range may owe something to that order, and aren't given as values.", "The remaining notes are on the crystal's structure and ground state.", "The crystal lies 55 meV per atom above another structure of this formula, one from the Materials Project in space group P6_3/mmc.", "In its magnetic order, a distortion shifts atoms by up to 0.05 Å, which is averaged out in the structure that is given."]}, "run_times": {"this_property": ["r²SCAN single point with independent-particle optics (12 atoms, 500 k-points, 203 bands, k·p interpolation between the k-points, spin-polarised): 1.9 min on 16 vCPUs (AMD EPYC)."]}}